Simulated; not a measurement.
{"formula": "RbPu3F10", "space_group": "C2/m", "property": "Bader charges", "method": {"name": "r²SCAN+U (U = 1 eV on Pu), with Bader's analysis of the density", "program": "our DFT code", "known_error": "In our tests on over 100 crystals, our DFT code's and VASP's mean charges of an element differed by 0.01 e in the median, and by about 0.3 e at most, in perchlorates, where our DFT code's match a calculation with all the electrons."}, "notes": ["A Bader charge is not an oxidation state: in a salt it's usually smaller, and in an alloy it also counts how the atoms share the space.", "Our own script averages the atoms' charges, and gives any maximum of the density on a bond between two like atoms of a non-metal or metalloid to those atoms.", "The values leave out spin–orbit coupling.", "The remaining notes are on the crystal's structure and ground state.", "An order of f orbitals can distort a crystal far more here than it really does.", "With spin–orbit coupling a gap in r²SCAN+U is usually too narrow, so it needn't be nearer the real one than the gap without.", "r²SCAN+U can choose the wrong magnetic order, or give one to a crystal that really has none."], "caution": "The crystal's structure or ground state is in some doubt; see the notes after the results.", "structure": {"cell": {"a": 14.866, "b": 8.58, "c": 8.595, "beta": 125.19}, "sites": [["Rb", "4i", 0.2489, 0, 0.2514], ["Pu", "4i", 0.2388, 0, 0.724], ["Pu", "8j", 0.0082, 0.2401, 0.7486], ["F", "4g", 0, 0.1686, 0], ["F", "4i", 0.1081, 0, 0.3804], ["F", "4i", 0.113, 0, 0.8392], ["F", "4i", 0.4949, 0, 0.6641], ["F", "8j", 0.1116, 0.2242, 0.609], ["F", "8j", 0.1649, 0.3272, 0.3304], ["F", "8j", 0.1705, 0.3374, 0.006]], "relaxed_in": "r²SCAN+U (U = 1 eV on Pu)", "starting_structure": "a calculated one from the Alexandria database"}, "values": {"mean_charges_e": {"Rb": 0.92, "Pu": 2.36, "F": -0.8}, "mean_basin_volumes_Å3": {"Rb": 25.6, "Pu": 17.6, "F": 14.4}}, "ground_state": {"method": "r²SCAN+U", "program": "our DFT code", "energy_above_hull_meV_per_atom": 41, "magnetic_order": "ferromagnetic", "kind_of_order_is_decided_in_this_method": false}, "notes_on_the_results": {"notes": ["The remaining notes are on the crystal's structure and ground state.", "The crystal's relaxation began in space group Fm-3m with 28 atoms in the primitive cell, and didn't keep that symmetry.", "The ground state's moments on plutonium are the spins alone, without the orbital moments that spin–orbit coupling brings. The real moments on plutonium, and their order, may be quite different, or they may vanish.", "The magnetic order is undecided, since the lowest states are too close to rank with confidence."]}, "run_times": {"this_property": ["Our DFT code, r²SCAN+U single point with Bader charges (28 atoms, 120 k-points, spin-polarised): 5.4 min on 16 vCPUs (Intel Xeon)."]}}